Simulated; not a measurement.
{"formula": "AgGaP2Se6", "space_group": "P-31c", "property": "effective masses", "method": {"name": "r²SCAN+rVV10 without spin–orbit coupling or phonons, as the bare bands' conductivity masses, averaged over each edge's carriers at 300 K", "program": "The DFT code and BoltzTraP2 26.3.1"}, "notes": ["A carrier's mass is the harmonic mean over directions.", "The distance to the next band is the least at one k-point, among the states within 0.1 eV of the edge.", "The remaining notes are on the crystal's structure and ground state.", "A real form can lie above another if it is made at high pressure or temperature. DFT can also misrank two forms, as r²SCAN puts rutile above anatase, and hcp Co above bcc.", "r²SCAN+rVV10 puts Cu's and Ag's filled d levels too high, so such a compound's gap is typically 0.6 to 1.1 eV too narrow, and can close."], "caution": "Some of these results are doubtful; see the notes after them.", "values": {"electron_mass_mₑ": 0.24, "electron_masses_by_direction_mₑ": {"in the ab plane": 0.21, "along c": 0.3}, "electron_density_of_states_mass_mₑ": 0.23, "effective_density_of_conduction_states_at_300_K_per_cm3": 2.7e+18, "conduction_bottom_at": "Γ", "distance_to_the_next_conduction_band_eV": 0.78, "hole_mass_mₑ": 1.6, "hole_masses_by_direction_mₑ": {"in the ab plane": 1.3, "along c": 2.9}, "hole_density_of_states_mass_mₑ": 5.1, "effective_density_of_valence_states_at_300_K_per_cm3": 2.9e+20, "valence_top_at": "M", "distance_to_the_next_valence_band_eV": 0.0}, "structure": {"cell": {"a": 6.372, "c": 13.404}, "sites": [["Ag", "2c", "1/3", "2/3", 0.25], ["Ga", "2a", 0, 0, 0.25], ["P", "4f", "1/3", "2/3", 0.6665], ["Se", "12i", 0.0171, 0.32, 0.6222]], "relaxed_in": "r²SCAN+rVV10", "starting_structure": "a measured one from the Crystallography Open Database"}, "ground_state": {"method": "r²SCAN+rVV10", "program": "dft", "energy_above_hull_meV_per_atom": 6, "magnetic_order": "none"}, "notes_on_the_results": {"notes": ["The gap of these bands, 0.79 eV, is well under HSE06's with spin–orbit coupling, 1.36, so a light band's mass is probably too light.", "The remaining notes are on the crystal's structure and ground state.", "The crystal lies 6 meV per atom above another structure of this formula, a measured one (COD 1509346) in space group Pbca."], "on_the_method": {"known_error": "These bands' gap is far from HSE06's, which our tests don't cover, and a light band's mass can then be off by a factor of two or more."}}, "run_times": {"this_property": ["r²SCAN+rVV10 single point with band energies, 6 runs (20 atoms, 75 k-points): from 11 s (bands at 20 k-points) to 77 s (bands at 320 k-points) on 16 vCPUs (AMD EPYC), summing to 3.6 min.", "BoltzTraP2, band interpolation and Boltzmann transport (20 atoms, 5 bands, 414 irreducible k-points): 9 s on 4 vCPUs (Intel Xeon).", "Together these used 58 vCPU-minutes."]}}